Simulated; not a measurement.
{"formula": "C9H16BNS", "space_group": "Cc", "property": "band gap", "method": {"name": "HSE06, without phonons or spin–orbit coupling, but for the values that name the coupling", "program": "dft", "known_error": "In our tests on crystals of molecules or rare-gas atoms, HSE06's gap was 2 to 4.6 eV narrower than our G₀W₀'s and 3.8 narrower than one measured band gap, though 0.3 above one edge of absorption."}, "notes": ["Coordinates of k are in the reciprocal axes of the conventional cell."], "values": {"band_gap_eV": 4.26, "gap_type": "indirect", "valence_top_at": "zone-boundary point k = (0, 1, 0)", "conduction_bottom_at": "zone-boundary point k = (0.5, 0.5, 0)", "least_direct_gap_eV": 4.3, "least_direct_gap_at": "zone-boundary point k = (0.5, 0.5, 0)", "band_gap_with_spin_orbit_eV": 4.26}, "structure": {"cell": {"a": 5.863, "b": 26.057, "c": 7.153, "beta": 112.7}, "sites": [["C", "4a", 0, 0.0164, 0], ["C", "4a", 0.0288, 0.0976, 0.846], ["C", "4a", 0.0537, 0.3303, 0.6455], ["C", "4a", 0.141, 0.0556, 0.9672], ["C", "4a", 0.1302, 0.4388, 0.2903], ["C", "4a", 0.2433, 0.4806, 0.4104], ["C", "4a", 0.2709, 0.399, 0.2567], ["C", "4a", 0.4149, 0.3813, 0.8284], ["C", "4a", 0.4599, 0.2937, 0.7352], ["H", "4a", 0.021, 0.1957, 0.6334], ["H", "4a", 0.0616, 0.3438, 0.5037], ["H", "4a", 0.0874, 0.016, 0.5954], ["H", "4a", 0.1038, 0.12, 0.4406], ["H", "4a", 0.1399, 0.1281, 0.8213], ["H", "4a", 0.1488, 0.2063, 0.3476], ["H", "4a", 0.1306, 0.4893, 0.9353], ["H", "4a", 0.2051, 0.2658, 0.9759], ["H", "4a", 0.3414, 0.0537, 0.0369], ["H", "4a", 0.3032, 0.4068, 0.8791], ["H", "4a", 0.383, 0.2552, 0.7201], ["H", "4a", 0.414, 0.3946, 0.6837], ["H", "4a", 0.4562, 0.3069, 0.589], ["H", "4a", 0.4419, 0.144, 0.1952], ["H", "4a", 0.4302, 0.0636, 0.7209], ["H", "4a", 0.4766, 0.2082, 0.1254], ["B", "4a", 0.3083, 0.3069, 0.016], ["N", "4a", 0.3079, 0.3289, 0.8041], ["S", "4a", 0.1051, 0.3462, 0.1145]], "relaxed_in": "r²SCAN+rVV10", "starting_structure": "a measured one from the Crystallography Open Database"}, "ground_state": {"method": "r²SCAN+rVV10", "program": "dft", "energy_above_hull_meV_per_atom": 165, "band_gap_eV": 3.49, "magnetic_order": "none"}, "notes_on_the_results": {"notes": ["Spin–orbit coupling doesn't change the gap in r²SCAN on this structure, and so is taken not to change HSE06's."]}, "run_times": {"this_property": ["HSE06 single point with band energies (56 atoms, 15 k-points, bands at 5 k-points): 36 s on 16 vCPUs (AMD EPYC).", "r²SCAN single point, 2 runs (56 atoms): 13 s (30 k-points) and 24 s (100 k-points) on 16 vCPUs (AMD EPYC).", "r²SCAN single point with band energies, 2 runs (56 atoms, 30 k-points): 15 s (bands at 12 k-points) and 32 s (bands at 66 k-points) on 16 vCPUs (AMD EPYC).", "r²SCAN+SOC single point with band energies (56 atoms, 30 k-points, with a search for the band edges over many further k-points): 79 s on 16 vCPUs (AMD EPYC).", "Together these used 53 vCPU-minutes.", "Of these, the runs added for a study of the band edges with spin–orbit coupling (methods run: r²SCAN, r²SCAN+SOC) used 43 vCPU-minutes.", "A calculation may also rest on runs that weren't added for it."]}}